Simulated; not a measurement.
{"formula": "Rb2CaCdAs2", "space_group": "P-4m2", "property": "band gap", "method": {"name": "HSE06, without phonons or spin–orbit coupling, but for the values that name the coupling", "program": "dft", "known_error": "In our tests on 150 semiconductors to which it gave 1 to 4 eV, HSE06 missed the measured gap by 0.3 eV on average, and was up to about 1 eV too narrow in ionic ones."}, "notes": ["In our tests on 16 gaps under 4 eV, HSE06 with the coupling was 0.2 eV narrower than measured on average, and it can be 1 eV narrower in an ionic crystal."], "values": {"band_gap_eV": 1.29, "gap_type": "indirect", "valence_top_at": "Z", "conduction_bottom_at": "Γ", "least_direct_gap_eV": 1.36, "least_direct_gap_at": "Γ", "band_gap_with_spin_orbit_eV": 1.21}, "structure": {"cell": {"a": 4.782, "c": 8.101}, "sites": [["Rb", "2g", 0, 0.5, 0.3605], ["Ca", "1a", 0, 0, 0], ["Cd", "1b", 0.5, 0.5, 0], ["As", "2g", 0, 0.5, 0.8036]], "relaxed_in": "r²SCAN+rVV10", "starting_structure": "a calculated one from the Open Quantum Materials Database"}, "ground_state": {"method": "r²SCAN+rVV10", "program": "dft", "energy_above_hull_meV_per_atom": 0, "band_gap_eV": 1.0, "magnetic_order": "none"}, "notes_on_the_results": {"notes": ["The gap with spin–orbit coupling is HSE06's, less the 0.08 eV that the coupling takes from the gap in r²SCAN on this structure."]}, "run_times": {"this_property": ["HSE06 single point with band energies (6 atoms, 108 k-points, bands at 2 k-points): 23 s on 16 vCPUs (Intel Xeon).", "r²SCAN single point, 2 runs (6 atoms): 10 s (75 k-points) and 20 s (192 k-points) on 4 vCPUs (Intel Xeon).", "r²SCAN single point with band energies, 2 runs (6 atoms, 75 k-points): 14 s (bands at 12 k-points) and 20 s (bands at 59 k-points) on 4 vCPUs (Intel Xeon).", "r²SCAN+SOC single point with band energies (6 atoms, 75 k-points, with a search for the band edges over many further k-points): 23 s on 16 vCPUs (Intel Xeon).", "Together these used 17 vCPU-minutes.", "Of these, the runs added for a study of the band edges with spin–orbit coupling (methods run: r²SCAN, r²SCAN+SOC) used 10 vCPU-minutes.", "A calculation may also rest on runs that weren't added for it."]}}